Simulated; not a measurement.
{"formula": "HfZr2Au4Sn4", "space_group": "I-42m", "property": "refractive index and optical absorption", "method": {"name": "r²SCAN by independent particles, moved to HSE06's gap, without excitons, local fields, phonons or spin–orbit coupling", "program": "dft", "known_error": "In our tests on 54 crystals with direct gaps over 1.2 eV, it missed the refractive index measured below the gap by 3% on average, while Abbe numbers were about a quarter too high, and absorption near the edge was often only half the measured."}, "notes": ["If p, d or f levels of Au form a band edge, spin–orbit coupling mixes them, which can brighten a weak or forbidden transition, though not one that parity forbids, and can shrink the spread between polarisations.", "Coordinates of k are in the reciprocal axes of the conventional cell.", "The remaining notes are on the crystal's structure and ground state.", "In an intermetallic compound, boride, carbide or silicide of a transition metal, the gap in r²SCAN can be too wide as well as too narrow."], "caution": "Some of these results are doubtful; see the notes after them.", "values": {"refractive_index_at_long_wavelengths": 4.38, "electronic_permittivity": 19.1, "refractive_index_at_589_nm": 5.01, "refractive_index_at_589_nm_by_polarisation": {"across c": 5.31, "along c": 4.36}, "birefringence_at_long_wavelengths": 0.006, "birefringence_at_589_nm": 0.951, "abbe_number": null, "onset_of_direct_absorption_at_1_per_μm_eV": 1.18, "onset_above_band_gap_eV": 0.63, "onset_of_direct_absorption_at_10_per_μm_eV": 1.51, "direct_absorption_at_589_nm_per_μm": 66, "efficiency_of_an_ideal_solar_cell_0.5_μm_thick_by_direct_absorption_percent": 10.1}, "structure": {"cell": {"a": 6.431, "c": 12.877}, "sites": [["Hf", "2a", 0, 0, 0], ["Zr", "4d", 0, 0.5, 0.25], ["Au", "8i", 0.2375, 0.2375, 0.1267], ["Sn", "4c", 0, 0.5, 0], ["Sn", "4e", 0, 0, 0.2661]], "relaxed_in": "r²SCAN", "starting_structure": "a calculated one from the Open Quantum Materials Database"}, "ground_state": {"method": "r²SCAN", "program": "dft", "energy_above_hull_meV_per_atom": 0, "magnetic_order": "none"}, "notes_on_the_results": {"notes": ["Every transition is moved up by 0.13 eV, which makes the least direct gap 1.12 eV, as in HSE06. The band gap in HSE06 is 0.54 eV, and without phonons nothing is absorbed between the two.", "The transition across r²SCAN's least direct gap, at the zone-boundary point k = (0, 0, 1), is weak: its Kane energy 2|p|²/m is 0.56 eV, as a mean over polarisations (0.00 across c and 1.7 along c). Several states lie at each end, and the Kane energy is summed over those at one end. The first transition at that point whose mean Kane energy is 1 eV or more lies 0.25 eV higher.", "Some polarisation reaches 1 per μm at 1.13 eV, and at 1.25 eV all of them do, a spread of 0.12 eV. By axis, it is first reached at 1.25 eV across c and 1.13 eV along c.", "Up to 8 eV, the mean ε₂, smoothed by 0.1 eV, has a peak of 33 at 2.0 eV.", "Light of 589 nm lies above the direct gap, so the index there is the real part of a complex one, which we haven't tested and which can change fast with the wavelength. The mean index doesn't rise from 656 nm to 486, where it is 6.28 and 4.11, so it has no Abbe number.", "Sunlight (AM1.5G) offers 65.3 mA/cm² above the band gap of 0.54 eV, of which a film 500 nm thick on a mirror, with no reflection at its front, absorbs 41.2 by direct transitions. With only the radiative loss of a perfect absorber with that gap, a film's efficiency would be 10.1%. With so indirect a gap a real film also absorbs with a phonon's help, as silicon does, and could be far more efficient.", "Spin–orbit coupling, which is left out, narrows the least direct gap by 0.08 eV, and may move the onsets by as much.", "The onsets share the error of HSE06's gap. In our tests on 27 semiconductors to which it gave under 1 eV, HSE06 missed the measured gap by 0.2 eV on average."]}, "run_times": {"this_property": ["HSE06 single point with band energies (11 atoms, 75 k-points, bands at 5 k-points): 53 s on 16 vCPUs (AMD EPYC).", "r²SCAN single point with independent-particle optics (11 atoms, 147 k-points, 156 bands, k·p interpolation between the k-points): 92 s on 4 vCPUs (AMD EPYC).", "r²SCAN single point with independent-particle optics (11 atoms, 147 k-points, 1 k-point for the optics, 32 empty bands): 38 s on 4 vCPUs (AMD EPYC).", "Together these used 23 vCPU-minutes."]}}